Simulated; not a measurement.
{"formula": "Y4MgS7", "space_group": "Cm", "property": "Bader charges", "method": {"name": "r²SCAN, with Bader's analysis of the density", "program": "our DFT code", "known_error": "In our tests on over 100 crystals, our DFT code's and VASP's mean charges of an element differed by 0.01 e in the median, and by about 0.3 e at most, in perchlorates, where our DFT code's match a calculation with all the electrons."}, "notes": ["Sites are numbered by element in the order of the structure's list, and are given only where an element's atoms differ by 0.05 e or more.", "A Bader charge is not an oxidation state: in a salt it's usually smaller, and in an alloy it also counts how the atoms share the space.", "Our own script averages the atoms' charges, and gives any maximum of the density on a bond between two like atoms of a non-metal or metalloid to those atoms.", "The remaining notes are on the crystal's structure and ground state.", "The gap in r²SCAN is typically 20 to 30% too narrow, by our tests."], "structure": {"cell": {"a": 12.589, "b": 3.804, "c": 11.485, "beta": 105.22}, "sites": [["Y", "2a", 0, 0, 0], ["Y", "2a", 0.1176, 0, 0.4375], ["Y", "2a", 0.307, 0, 0.2018], ["Y", "2a", 0.6929, 0, 0.7961], ["Mg", "2a", 0.89, 0, 0.5844], ["S", "2a", 0.0378, 0, 0.7831], ["S", "2a", 0.2718, 0, 0.6515], ["S", "2a", 0.3394, 0, 0.953], ["S", "2a", 0.5048, 0, 0.516], ["S", "2a", 0.6602, 0, 0.0577], ["S", "2a", 0.7479, 0, 0.366], ["S", "2a", 0.9636, 0, 0.2211]], "relaxed_in": "r²SCAN", "starting_structure": "a calculated one from the Materials Project"}, "values": {"mean_charges_e": {"Y": 2.04, "Mg": 1.71, "S": -1.41}, "charges_of_unlike_sites_e": {"S1": -1.39, "S2": -1.49, "S3": -1.36, "S4": -1.46, "S5": -1.37, "S6": -1.44, "S7": -1.36}, "mean_basin_volumes_Å3": {"Y": 14.4, "Mg": 5.8, "S": 28.8}}, "ground_state": {"method": "r²SCAN", "program": "our DFT code", "energy_above_hull_meV_per_atom": 24, "magnetic_order": "none"}, "run_times": {"this_property": ["Our DFT code, r²SCAN single point with Bader charges (12 atoms, 150 k-points): 33 s on 4 vCPUs (AMD EPYC)."]}}